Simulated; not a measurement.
{"formula": "RbPdAlF6", "space_group": "Pnma", "property": "electric field gradients and quadrupole couplings", "method": {"name": "r²SCAN", "program": "dft", "known_error": "In our tests on 74 crystals, none a known magnet or with a U, 83 quadrupole couplings lay typically 10% from the measured ones, but small ones can be far off, and in four salts with nearly degenerate d orbitals Fe's Mössbauer splittings were mostly 1.6 to 3 times too large."}, "notes": ["The gradients are for atoms at rest. Vzz is the tensor's principal value of largest size. A coupling is the size of eQVzz/h, for the isotope's tabulated quadrupole moment Q (Stone, IAEA, INDC(NDS)-0833, 2021). A site's number counts its element's sites in the structure's order.", "The gradients are those of the magnetic state, whose order, uneven filling of the orbitals or slight distortion can give a site a gradient or an asymmetry that the structure's symmetry forbids. Where it makes a site's atoms differ, the largest is given. An NQR line leaves out the hyperfine field of that order, which would split it.", "The remaining notes are on the crystal's structure and ground state.", "r²SCAN can choose the wrong magnetic order, or give one to a crystal that really has none."], "caution": "Some of these results are doubtful; see the notes after them.", "structure": {"cell": {"a": 7.265, "b": 7.116, "c": 10.059}, "sites": [["Rb", "4c", 0.03, 0.25, 0.369], ["Pd", "4c", 0.2121, 0.25, 0.7354], ["Al", "4a", 0, 0, 0], ["F", "4c", 0.0365, 0.25, 0.0126], ["F", "4c", 0.4509, 0.25, 0.8595], ["F", "8d", 0.1252, 0.5047, 0.8459], ["F", "8d", 0.2126, 0.5346, 0.0893]], "relaxed_in": "r²SCAN", "starting_structure": "a calculated one from the Materials Project"}, "values": {"sites": {"Rb": {"Vzz_1e21_V_per_m2": -1.42, "asymmetry": 0.08, "isotope": "87Rb", "quadrupole_coupling_size_MHz": 4.57, "highest_NQR_line_MHz": 2.29}, "Pd": {"Vzz_1e21_V_per_m2": null}, "Al": {"Vzz_1e21_V_per_m2": 1.16, "asymmetry": 0.18, "Vzz_axis": "towards a neighbouring F", "isotope": "27Al", "quadrupole_coupling_size_MHz": 4.1, "highest_NQR_line_MHz": 1.22}, "F1": {"Vzz_1e21_V_per_m2": 10.7, "asymmetry": 0.04}, "F2": {"Vzz_1e21_V_per_m2": 9.11, "asymmetry": 0.82}, "F3": {"Vzz_1e21_V_per_m2": 7.23, "asymmetry": 0.8}, "F4": {"Vzz_1e21_V_per_m2": 8.39, "asymmetry": 0.53}}}, "ground_state": {"method": "r²SCAN", "program": "dft", "energy_above_hull_meV_per_atom": 0, "magnetic_order": "antiferromagnetic"}, "notes_on_the_results": {"notes": ["In 10²¹ V/m², Vzz comes out as −7.82 (asymmetry 0.03) at Pd. That isn't given as a value, since it's what is left of large parts that cancel, on which our codes have disagreed.", "By Löwdin's projections, Al's p orbital along the axis of Vzz holds 0.37 electrons, and the two across it 0.37 each on average. These counts move charge from anions to cations, so they compare only between sites with like neighbours, and to about 0.03 electron. In our tests an imbalance of under 0.2 electron followed the gradient poorly.", "Where the asymmetry is near 1, Vzz's sign and axis say little.", "The remaining notes are on the crystal's structure and ground state.", "Without a U, the gap in r²SCAN of a compound with moments on an open d shell can be several times too narrow."]}, "run_times": {"this_property": ["r²SCAN single point with electric field gradients (36 atoms, 90 k-points, spin-polarised): 68 s on 16 vCPUs (AMD EPYC).", "r²SCAN single point (36 atoms, 90 k-points, spin-polarised): 87 s on 16 vCPUs (AMD EPYC).", "Together these used 41 vCPU-minutes."]}}